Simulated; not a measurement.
{"formula": "Li6CuCl8", "space_group": "I4/mmm", "property": "magnetic ground state among collinear orders", "method": {"name": "r²SCAN", "program": "dft", "known_error": "On insulators without a U in our tests, it told rightly whether a magnet has a net moment or is an antiferromagnet in 124 of 135, missed measured ordered moments by 0.4 μB on average, and gave an order to 9 of 22 that really have none. Its competing phases and elements may have used any of our builds. Put on one zero, their energies agreed within 0.13 meV per atom in nine of ten, but about one magnetic run in fifty ended in another state."}, "notes": ["The moments are spins alone, and a site's is that within a sphere whose radius is about 0.4 of its atom's shortest bond.", "A label such as Cl3 counts that element's sites, in the structure's order."], "caution": "Some of these results are doubtful; see the notes after them.", "values": {"magnetic_order": "antiferromagnetic", "kind_of_order_is_decided_in_this_method": true, "net_moment_μB_per_formula_unit": 0.0, "site_moments_μB": {"Cu": [0.61, -0.61], "Cl3": [0.03, -0.03], "Cl2": [0.09, -0.09]}, "list_of_orders": [{"order": "parallel spins", "energy_meV_per_magnetic_atom": 0}, {"order": "spins opposed in 1/4 of the Cu–Cu pairs at 7.20 Å", "energy_meV_per_magnetic_atom": 10.3}, {"order": "spins opposed in half of the Cu–Cu pairs at 7.20 Å", "energy_meV_per_magnetic_atom": 17.6}, {"order": "the ground state's order (spins opposed in 2/3 of the Cu–Cu pairs at 7.20 Å)", "energy_meV_per_magnetic_atom": 19.7}]}, "structure": {"cell": {"a": 7.29, "c": 10.016}, "sites": [["Li", "4c", 0, 0.5, 0], ["Li", "8f", 0.25, 0.25, 0.25], ["Cu", "2a", 0, 0, 0], ["Cl", "4d", 0, 0.5, 0.25], ["Cl", "4e", 0, 0, 0.2288], ["Cl", "8h", 0.2447, 0.2447, 0]], "relaxed_in": "r²SCAN", "starting_structure": "a calculated one from the Alexandria database"}, "ground_state": {"method": "r²SCAN", "program": "dft", "energy_above_hull_meV_per_atom": 15}, "notes_on_the_results": {"notes": ["By their coarse meshes of k-points, the list's energies can be several meV off.", "The crystal's relaxation began in space group Fm-3m with 15 atoms in the primitive cell, and didn't keep that symmetry.", "Spins are opposed in all of the Cu–Cu pairs at 7.19 Å and in none at 7.29 Å. The spins form alternating (001) layers, 5.0 Å apart. In the usual cubic axes of the undistorted crystal, they are (100) layers. With its spins parallel, the net moment is 1.00 μB per formula unit, which counts the spin outside the spheres too.", "This is the lowest state found from nine collinear starts. The list's distances and energies, per Cu, are from rougher runs with fewer k-points, on the structure to which parallel spins first relaxed. With the two compared states relaxed and with the full k-points, this state lies 4.1 meV per Cu below parallel spins. The list leaves out the state without moments, which lies at +212.", "This order ends lower than in the list, after a relaxation that strains the crystal by up to 1.7% and shifts atoms by up to 0.11 Å.", "The starting structure's symmetry leaves electrons in a partly filled degenerate level, which this order's lower symmetry splits. Parallel spins weren't found with the same distortion, so the small difference between the two may hold more than a coupling of the spins.", "Without a U, the gap in r²SCAN of a compound with moments on an open d shell can be several times too narrow."]}}